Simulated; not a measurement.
{"formula": "Ca5N2Se2", "space_group": "C2/m", "property": "lattice thermal conductivity", "of": {"temperature_K": 300}, "method": {"name": "the phonons' Boltzmann equation with three-phonon, four-phonon and isotope scattering, and wave-like tunnelling between branches, on forces from r²SCAN", "program": "The DFT code, phono3py 4.13 and FourPhonon 1.3, with our own scripts for the force constants", "known_error": "In our test of r²SCAN near 300 K on 7 crystals with such strongly damped phonons, it was typically a factor of 1.4 from the measured value, and mostly too low."}, "notes": ["The crystal is taken as perfectly ordered, and any mixing of its elements on one kind of site, as in a solid solution, would usually lower the conductivity, and greatly if their masses differ widely.", "The conductivity is a mean over directions, for the perfect lattice as it is at 0 K, whether or not that survives to this temperature.", "The force constants were fitted to the forces in 158 randomly displaced supercells, with Born charges found by perturbation theory with r²SCAN.", "The strongest bonds set the cubic forces' share, which says little of a loosely held atom.", "The carriers' medians are weighted by the heat that each mode carries, and that of the free path needn't be the product of the other two. These medians follow whichever modes still carry the heat, so more scattering can raise them.", "Branches are counted from the lowest at each wavevector.", "The phonons' mesh has 1,170 wavevectors, and a listed mode's share of the heat is that of all its equivalent wavevectors together. The modes nearest Γ also stand for the longer waves that the mesh misses, so their shares, and those of the lowest frequencies, depend on the mesh. The four-phonon rates are sampled at random, so the lifetime and share of a mode that is scattered mostly that way can be far off.", "Tunnelling between branches is in the conductivity, and is left out of the shares of the heat and of the medians.", "An element's sites are numbered in the order in which the structure lists them.", "Wavevectors q are in the reciprocal axes of the conventional cell.", "The remaining notes are on the crystal's structure and ground state.", "The gap in r²SCAN is typically 20 to 30% too narrow, by our tests."], "caution": "Some of these results are doubtful; see the notes after them.", "structure": {"cell": {"a": 13.306, "b": 4.734, "c": 7.576, "beta": 124.6}, "sites": [["Ca", "2a", 0, 0, 0], ["Ca", "4i", 0.1165, 0, 0.7258], ["Ca", "4i", 0.3483, 0, 0.6105], ["N", "4i", 0.115, 0, 0.4176], ["Se", "4i", 0.3763, 0, 0.0384]], "relaxed_in": "r²SCAN", "starting_structure": "a calculated one from the Alexandria database"}, "values": {"conductivity_W_per_m_K": 2.1, "conductivity_by_axis_W_per_m_K": {"a": 2.1, "b": 2.2, "c": 2.0}, "principal_conductivities_W_per_m_K": [1.9, 2.1, 2.2], "isotopically_pure_conductivity_W_per_m_K": 2.1, "conductivity_in_100_nm_grains_W_per_m_K": 1.5, "conductivity_by_axis_within_one_100_nm_grain_W_per_m_K": {"a": 1.6, "b": 1.6, "c": 1.6}, "frequency_below_which_heat_is_carried_in_100_nm_grains_cm-1": {"50%": 71, "90%": 277}, "percent_of_heat_by_the_lowest_three_branches_in_100_nm_grains": 59, "lattice_thermal_diffusivity_mm2_per_s": 1.2, "isochoric_heat_capacity_MJ_per_m3_K": 1.72, "heat_carriers": {"median_free_path_nm": 25, "median_speed_km_per_s": 3.4, "median_lifetime_ps": 5.9, "percent_of_heat_capacity_that_carries_half_the_heat": 0.41}, "frequency_below_which_heat_is_carried_cm-1": {"50%": 47, "90%": 219}, "percent_of_heat_by_frequency_cm-1": {"0 to 50": 53, "50 to 100": 20, "100 to 150": 8, "150 to 200": 7, "200 to 250": 4, "250 to 300": 2, "300 to 350": 1, "350 to 400": 2, "over 400": 3}, "percent_of_heat_by_branch": {"1": 11, "2": 45, "3": 16, "4": 3, "5": 2, "6": 1, "7 to 27": 22}, "modes_that_carry_the_most_heat": [{"branch": 2, "at": "q = (1/5, 0, 0)", "equivalent_wavevectors": 2, "frequency_cm-1": 23, "speed_km_per_s": 3.7, "lifetime_ps": 110, "percent_of_heat": 6.1}, {"branch": 2, "at": "q = (0, 1/13, 0)", "equivalent_wavevectors": 2, "frequency_cm-1": 21, "speed_km_per_s": 3.8, "lifetime_ps": 96, "percent_of_heat": 5.2}, {"branch": 2, "at": "q = (0, 0, 1/9)", "equivalent_wavevectors": 2, "frequency_cm-1": 22, "speed_km_per_s": 3.6, "lifetime_ps": 97, "percent_of_heat": 4.9}, {"branch": 2, "at": "q = (1/5, 0, −1/9)", "equivalent_wavevectors": 2, "frequency_cm-1": 20, "speed_km_per_s": 3.5, "lifetime_ps": 64, "percent_of_heat": 3.0}, {"branch": 1, "at": "q = (0, 1/13, 0)", "equivalent_wavevectors": 2, "frequency_cm-1": 19, "speed_km_per_s": 3.4, "lifetime_ps": 62, "percent_of_heat": 2.8}, {"branch": 3, "at": "q = (0, 1/13, 0)", "equivalent_wavevectors": 2, "frequency_cm-1": 30, "speed_km_per_s": 5.5, "lifetime_ps": 21, "percent_of_heat": 2.5}, {"branch": 3, "at": "q = (1/5, 1/13, −1/9)", "equivalent_wavevectors": 4, "frequency_cm-1": 47, "speed_km_per_s": 5.8, "lifetime_ps": 9.0, "percent_of_heat": 2.0}, {"branch": 3, "at": "q = (1/5, 0, −1/9)", "equivalent_wavevectors": 2, "frequency_cm-1": 31, "speed_km_per_s": 5.4, "lifetime_ps": 17, "percent_of_heat": 1.9}], "heat_capacity_weighted_anharmonic_linewidth_percent_of_frequency": 7.2, "that_linewidth_without_four_phonon_scattering_percent": 4.1, "cubic_forces_at_classical_thermal_displacements_percent_of_harmonic": 16, "four_phonon_percent_of_heat_carrying_phonons_scattering": 18, "tunnelling_percent_of_conductivity": 18}, "ground_state": {"method": "r²SCAN", "program": "dft", "energy_above_hull_meV_per_atom": 102, "magnetic_order": "none"}, "notes_on_the_results": {"notes": ["The direction of the lowest principal value lies 11° from the normal to a and b.", "The conductivity would be 29% higher without four-phonon scattering, and unchanged in the relaxation-time approximation.", "Our own correction for the longest sound waves, which phono3py's mesh samples poorly, gives 13% of the conductivity.", "The grains' walls are taken to scatter every phonon. The conductivity in grains includes 0.38 W/(m K) of tunnelling, which was calculated again with the walls' scattering added to the modes' widths. The values by axis within one grain include tunnelling.", "Tunnelling isn't calculated again for the mean values without four-phonon scattering and with one isotope of each element, but is held at 0.38 W/(m K).", "By the fitted force constants, the lowest optical mode at Γ is 78 cm⁻¹, with 88% of its kinetic energy on Ca (53% on Ca1 and 20% on Ca2); and the lowest mode of the waves that double the cell, at q = (1, 0, 1/2), is 42 cm⁻¹, with 74% of its kinetic energy on Ca (38% on Ca1 and 31% on Ca3) and 22% on Se. A mode can be low because its atoms are heavy, so these shares needn't show which atom is held most loosely.", "At 300 K its phonons are strongly damped. Heat then also shifts their frequencies, which is left out, and can change the value by a third or more.", "A separate calculation of its harmonic spectrum, by frozen waves, found no imaginary mode at its own wavevectors."]}, "run_times": {"this_property": ["Drawing of randomly displaced supercells: 1 s on 4 vCPUs (Intel Xeon).", "r²SCAN single point, 104 runs: from 6 s to 59 s (both of those: 45 atoms, 2×2×2 k-mesh) on 16 vCPUs, summing to 23 min.", "r²SCAN single point, 58 runs: from 22 s (27 atoms, 12 k-points) to 41 s (36 atoms, 9 k-points) on 4 vCPUs (Intel Xeon), summing to 30 min.", "r²SCAN DFPT permittivity and Born charges with their ground state (9 atoms, 72 k-points, further k-points of its own for the field's response): 33 s on 16 vCPUs (Intel Xeon).", "phono3py and FourPhonon, phonon Boltzmann transport with three-phonon scattering and randomly sampled four-phonon processes, after a fit of force constants to given forces (9 atoms, 1,170 three-phonon q-points): 5.8 min on 16 vCPUs (AMD EPYC).", "Together these used 9.8 vCPU-hours."]}}